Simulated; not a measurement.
{"formula": "La6SiP2Se3", "space_group": "C2/m", "property": "surface energy and work function", "of": {"face": "(1 0 0)", "termination": "La2PSe, with La2SiSe at 3.06 Å beneath it as cut"}, "method": {"name": "r²SCAN+rVV10 on a slab", "program": "dft", "known_error": "In our r²SCAN tests, work functions were 0.2 eV too low on average and up to 0.7 (37 faces of 16 crystals), and five elements' mean surface energies within 21% of measurement; compounds' are untested."}, "notes": ["The surface stress is rough: in our test on one face of a metal, it went from 0.8 to 1.9 N/m with the mesh and the thickness.", "The cut breaks 5.4 La–P (2.97 Å) and 5.4 La–Se (3.10 Å) bonds per nm², for the two new faces together.", "The slab is bare and stoichiometric. A learned potential (PET-OMat) chose its cut and starting positions, from which r²SCAN+rVV10 relaxed it. A reconstruction may have been missed, and no other thickness was tried."], "values": {"surface_energy_J_per_m2": 0.79, "work_function_eV": 2.74, "tensile_surface_stress_averaged_over_directions_N_per_m": 1.1, "outer_atoms_move_out_from_slab_middle_A": {"La": -0.11, "Se": 0.09, "P": -0.03}}, "structure": {"cell": {"a": 18.854, "b": 4.302, "c": 8.662, "beta": 103.8}, "sites": [["La", "4i", 0.1639, 0, 0.0916], ["La", "4i", 0.17, 0, 0.5745], ["La", "4i", 0.4969, 0, 0.7557], ["Si", "2a", 0, 0, 0], ["P", "4i", 0.3321, 0, 0.6646], ["Se", "2c", 0, 0, 0.5], ["Se", "4i", 0.333, 0, 0.168]], "relaxed_in": "r²SCAN+rVV10", "starting_structure": "a calculated one from the Alexandria database", "slab": {"atoms": 24, "thickness_A": 18.3, "surface_cell": {"a": 4.3, "b": 8.66, "gamma": 90.0}}}, "ground_state": {"method": "r²SCAN+rVV10", "program": "dft", "energy_above_hull_meV_per_atom": 7, "magnetic_order": "none"}, "run_times": {"this_property": ["The learned potential PET-OMat, first guess at the structure, which DFT may not use (12 atoms): 11 s on 4 vCPUs (AMD EPYC).", "The learned potential PET-OMat, screening and relaxations of candidate slabs, 3 runs (at most 112 atoms): from 30 s (1 face) to 3.1 min (17 faces) on 16 vCPUs, summing to 4.2 min.", "r²SCAN+rVV10 relaxation in a fixed cell, 5 runs (cell with vacuum): from 20 s (24 atoms, 45 k-points, 4 steps) to 2.6 min (48 atoms, 20 k-points, 6 steps) on 16 vCPUs, summing to 7.8 min.", "r²SCAN+rVV10 single point, 9 runs: from 26 s (24 atoms, 91 k-points, cell with vacuum) to 4.7 min (48 atoms, 42 k-points, cell with vacuum) on 16 vCPUs, summing to 17 min.", "Together these used 7.6 vCPU-hours.", "These runs were for 5 cuts of its faces together."]}}